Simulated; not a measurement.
{"formula": "RbSb", "space_group": "P2_12_12_1", "property": "the gap's shift by zero-point motion and by warming, and its slope", "method": {"name": "the gap with temperature, starting from the crystal as relaxed in r²SCAN+rVV10", "program": "VASP 6.6.1; our DFT code; the learned potential PET-OMAD; the learned potential PET-MAD", "settings": {"functional": "r2SCAN"}, "run_in": "r²SCAN", "in_general": "Second-order perturbation theory (Allen, Heine and Cardona, non-adiabatic) shifts the ground state's band edges by PBEsol's or r²SCAN's harmonic phonons, corrected for long polar waves. Thermal expansion comes from a learned potential, which relaxes the crystal itself, and its effect from the ground state's method. Anharmonicity, spin–orbit coupling and excitons are omitted. PBE's zero-point shifts mostly lie within 25% of measured ones (Miglio and others, 2020), and slopes are usually too gentle. A run that names no functional takes r²SCAN where the tool allows that for the crystal, and otherwise PBEsol. In our tests on 15 crystals, r²SCAN's zero-point shifts were 40% over measured ones at the median. PBEsol's shifts are ABINIT's or Quantum ESPRESSO 7.5's, with our own pseudopotentials. r²SCAN's are VASP's, from displaced supercells. Our scripts join the sums and work out α, the expansion, supercells' force constants and, outside ABINIT, the longest waves."}, "structure": {"cell": {"a": 7.188, "b": 7.288, "c": 12.781}, "sites": [["Rb", "4a", 0.0909, 0.101, 0.4177], ["Rb", "4a", 0.1756, 0.3388, 0.7844], ["Sb", "4a", 0.0891, 0.554, 0.533], ["Sb", "4a", 0.177, 0.1694, 0.1214]], "relaxed_in": "r²SCAN+rVV10", "starting_structure": "a measured one from the Crystallography Open Database"}, "values": {"zero-point_shift_of_the_gap_with_r²SCAN's_phonons_in_meV": null, "shift_of_the_gap_at_300_K_from_the_static_crystal's_with_r²SCAN's_phonons_in_meV": null, "change_of_the_gap_with_temperature_near_300_K_with_r²SCAN's_phonons_in_meV/K": null, "change_of_the_gap_with_temperature_near_300_K_at_a_fixed_lattice_with_r²SCAN's_phonons_in_meV/K": -0.364, "zero-point_shift_of_the_gap_at_a_fixed_lattice_with_r²SCAN's_phonons_in_meV": -48, "shift_of_the_gap_at_300_K_at_a_fixed_lattice_with_r²SCAN's_phonons_in_meV": -140, "band_gap_at_300_K_with_r²SCAN's_phonons_in_eV": null, "Fröhlich_coupling_α_of_the_more_strongly_coupled_carrier_with_r²SCAN's_phonons": 2.2}, "notes_on_the_results": {"notes": ["The gap with temperature, by the non-adiabatic theory of Allen, Heine and Cardona in VASP, with r²SCAN's electrons and harmonic phonons in the ground state's own cell. Between the ground state's band edges this calculation has a gap of 0.84 eV.", "At a fixed lattice, zero-point motion moves the valence edge (at Γ) by +26 meV and the conduction edge (at Γ) by −23, and so the gap by −48. At 300 K these are +70, −70 and −140 meV.", "For comparison, the long-range field of polar phonons alone would bind a hole by 21 meV (α = 2.2, with ⟨√m⟩² = 1.2 electron masses), and an electron by 12 meV (α = 1.3, with ⟨√m⟩² = 0.47 electron masses). That is Fröhlich's αħω, with ε∞ = 7.0, ε₀ = 10.0 and a mean polar phonon of 10 meV. The Born charges and ε∞ are by perturbation theory in our DFT code, with r²SCAN.", "The phonons' mean energy is 10 meV. The atoms' root mean square displacements along one axis at 0 and 300 K are, in pm: Rb 6.0 and 19.7; Sb 4.7 and 15.9.", "The thermal expansion is by the quasi-harmonic approximation to first order, in the learned potential PET-OMAD, on a structure that the potential relaxed and DFT didn't. Put on the ground state's own cell, it changes the volume by +0.49% at 0 K and +3.05% at 300 K, by which temperature it has changed a by +1.17%, b by +1.75% and c by +0.11%. In r²SCAN+rVV10 that moves the gap by −8 and −55 meV, with a slope of −0.188 meV/K near 300 K. A second learned potential, PET-MAD, gives its own expansion, likewise of a structure that it relaxed, by which the gap in r²SCAN+rVV10 moves by −3 and −8 meV, with a slope of −0.016 meV/K. The two potentials differ too much for either to be trusted.", "At a fixed lattice, the gap changes by −0.364 meV/K near 300 K. With the expansion's −8 and −55 meV, its shifts at 0 and 300 K would be −56 and −195 meV, with a slope of −0.552 meV/K, but those totals count as no value.", "The phonons were calculated in one supercell, of 64 atoms and with one wave vector for its electrons, and interpolated to a mesh of 10×10×6, with a correction for longer polar waves. Halving that mesh moves the shifts at 0 and 300 K by 17 and 6 meV, and the slope by 0.04 meV/K. The sum's broadening, of 20 meV, makes the polar phonons' part of the slope a tenth or two too steep. The interpolation has the atoms' dipoles but not their quadrupoles, which overstates the piezoelectric coupling to sound, and can steepen the gap's fall by a few hundredths of a meV/K. Rb moves so far that anharmonicity, which is left out, probably matters at 300 K. Spin–orbit coupling is left out, which with Sb can change an edge and its shift."]}, "run_times": {"this_calculation": ["Our DFT code, r²SCAN single point (16 atoms, 36 k-points): 40 s on 4 vCPUs (Intel Xeon).", "Our DFT code, r²SCAN DFPT permittivity and Born charges with their ground state (16 atoms, 36 k-points, 144-point k-mesh for the density and further k-points of its own for the field's response): 2.5 min on 16 vCPUs (AMD EPYC).", "The learned potential PET-OMAD, relaxation, and quasi-harmonic phonons in supercells (16-atom unit cell): 98 s on 4 vCPUs (Intel Xeon).", "Our DFT code, r²SCAN+rVV10 single point, 7 runs (16 atoms, 72 k-points): 10 to 32 s each on 16 vCPUs, summing to 1.9 min.", "Our DFT code, r²SCAN+rVV10 single point with band energies, 7 runs (16 atoms, 36 k-points, bands at 33 k-points): 13 to 33 s each on 16 vCPUs, summing to 2.4 min.", "The learned potential PET-MAD, relaxation, and quasi-harmonic phonons in supercells (16-atom unit cell): 2.0 min on 4 vCPUs (Intel Xeon)."]}}